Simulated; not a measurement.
{"material": "amorphous SiO₂", "defect": "P in place of Si", "method": "These results are calculated by density functional theory, in the hybrid HSE06 unless a key names another functional. The film is modelled by 6 periodic cells, with no surface, which were chosen from 12 for a low energy, a wide gap and few dangling bonds. First the learned potential PET-MAD-S 1.6 quenched them from the melt at about 80 K/ps, with springs to keep hot anions from pairing. r²SCAN then aged each by keeping whichever of over 100 local disturbances lowered it, and r²SCAN+rVV10 relaxed it to zero stress. Plain r²SCAN then relaxed its atoms once more. Each site is a random Si atom of a cell. The film only relaxes about the defect, and isn't melted or annealed with it, so an impurity that was there during growth may be bonded otherwise. Our plane-wave PAW DFT code relaxed each charge at fixed volume and spin, first in r²SCAN (500 eV) from distorted starts and from the neighbouring charges' structures, and then in HSE06 (450 eV) from the best of those, at the k-point (¼, ¼, ¼), with Γ too for the band edges. Spin–orbit coupling and zero-point motion are left out. Charged cells have Kumagai and Oba's correction, and vertical levels that of Gake et al., both in our own code, with the film's dielectric constants from perturbation theory in r²SCAN, at Γ in one to three of its cells.", "known_error": "In our tests, mostly on vacancies, H and main-group guests in oxides and nitrides, a site's thermodynamic level in HSE06 moved by 0.05 eV in VASP at the same structures (root mean square), by 0.2 in a cell four times as large, and by 0.2 with 60% more starts, which moved a mean of six sites by 0.1. Most hardly moved, and a few by 1 eV or more. Those starts moved HSE06's vertical levels by 0.4 eV, and formation energies in both HSE06 and r²SCAN by 0.2, apart from two sites in Si₃N₄. Where we compared them, HSE06's gaps of such cells lay from about 1.5 eV under measured ones (SiO₂ and AlN) to about 1 over (Nb₂O₅), so whether a level near an edge is in a real film's gap isn't settled.", "check_against_measurements": "In HSE06, eleven vertical levels in amorphous oxides were 0.9 eV from measured absorption, photoemission and detrapping energies (root mean square), which misses our bar of 0.6, though an absorption also has the attraction that these leave out. The error in a change was 1.2 eV, against 2.1 for predicting none. HSE06's thermodynamic levels in two silicate glasses failed against redox potentials in melts: under 80% of pairs were in order, and changes were worse than predicting none. A melt compensates each charge and these cells don't, and the errors follow the defect's charge, by about 1 eV for each unit.", "warnings": ["Some of these results are doubtful; see the notes after them."], "definitions": "A level is the Fermi level at which two relaxed charges are equal in energy, whatever barrier lies between them. A vertical level keeps the atoms of its first charge, and has no attraction between electron and hole. Each method's edges are its own highest filled and lowest empty levels of the same cell with nothing added. They can be tail states, and they and the film's own traps can lie on the miscoordinated atoms that a fast quench leaves. U is the level at which a charge gains an electron less that at which it loses one. It is given only at sites where every carrier is on or beside the defect, and the spin on the P changes in both steps with no bond between anions made or broken, so its mean needn't be the difference of the mean levels. A carrier counts as spread if under about half of it lies in a sphere of 15 atoms' volume. So small a cell can't hold a shallow, hydrogen-like state. A state with no unpaired electron is spin-restricted. Each method has its own state of each charge, which is the lowest that it found, except that one with a spread carrier has to be 0.7 eV lower to count, and one with a carrier trapped elsewhere 0.5 eV. Charges that weren't tried can be lower, as the film itself can trap further carriers. A bond is any contact within 0.45 Å of the covalent radii's sum that no third atom bridges at over 80°. Formation energies have the Fermi level at the method's own valence edge, and exchange atoms with black P and Si. They leave out what the glass itself gained, where undoing the defect shows a gain. If the P held all the change, its formal valence would be the charge plus 4. An atom's spin or share is that in its Voronoi cell.", "charges_tried": ["+1", "0", "−1"], "site": "2 of 6", "place_angstrom": [9.37, 1.3, 7.03], "bonds_of_the_Si_that_was_there_in_r2scan": "O at 1.59, O at 1.61, O at 1.61, O at 1.62 Å", "the_host_cells_atoms_by_number_of_bonds_in_r2scan": {"O": {"2": 72}, "Si": {"4": 36}}, "structure_before_relaxing_made_from_the_r2scan_host": {"lattice_angstrom": [[11.727, 0.015, -0.007], [0.015, 11.403, 0.171], [-0.007, 0.171, 11.573]], "positions_angstrom": {"O1": [3.82, 2.45, 1.67], "O2": [4.86, 1.62, 11.24], "O3": [5.85, 9.45, 1.54], "O4": [7.17, 10.68, 3.38], "O5": [0.85, 3.22, 7.81], "O6": [8.36, 8.76, 2.03], "O7": [6.43, 3.31, 5.99], "O8": [9.11, 4.17, 11.43], "O9": [11.18, 3.27, 10.03], "O10": [3.22, 9.47, 1.35], "O11": [8.32, 3.77, 4.19], "O12": [1.16, 5.36, 11.24], "O13": [7.91, 1.78, 7.53], "O14": [8.79, 6.46, 0.84], "O15": [11.63, 5.28, 2.88], "O16": [5.78, 6.83, 11.23], "O17": [3.09, 5.37, 9.44], "O18": [7.32, 2.04, 10.7], "O19": [3.64, 5.29, 0.4], "O20": [8.17, 5.28, 6.36], "O21": [9.35, 11.15, 6.89], "O22": [2.46, 0.52, 0.26], "O23": [4.16, 6.84, 4.23], "O24": [1.59, 3.27, 2.78], "O25": [9.71, 1.6, 11.51], "O26": [4.35, 0.02, 2.32], "O27": [10.11, 4.2, 7.78], "O28": [1.82, 3.36, 5.32], "O29": [9.74, 2.1, 5.67], "O30": [3.39, 2.97, 7.4], "O31": [10.5, 1.63, 8.13], "O32": [2.71, 7.66, 7.98], "O33": [7.91, 6.12, 9.99], "O34": [2.26, 5.29, 6.94], "O35": [10.15, 9.5, 11.03], "O36": [11.37, 3.28, 1.02], "O37": [10.45, 6.17, 10.46], "O38": [9.48, 6.71, 3.33], "O39": [6.07, 1.78, 3.05], "O40": [0.41, 8.67, 6.94], "O41": [2.91, 10.07, 10.35], "O42": [8.49, 11.21, 10.05], "O43": [2.39, 10.21, 7.74], "O44": [5.48, 5.63, 2.1], "O45": [10.49, 5.0, 5.21], "O46": [3.56, 0.79, 8.89], "O47": [9.61, 8.83, 5.98], "O48": [8.69, 1.38, 3.32], "O49": [3.83, 4.37, 3.79], "O50": [10.86, 8.05, 1.54], "O51": [5.88, 4.16, 11.47], "O52": [2.65, 8.63, 5.55], "O53": [0.72, 6.24, 8.84], "O54": [0.58, 7.9, 10.9], "O55": [0.8, 9.96, 0.5], "O56": [4.88, 9.89, 8.46], "O57": [7.2, 9.56, 7.13], "O58": [11.51, 7.32, 4.8], "O59": [6.25, 5.4, 4.52], "O60": [7.83, 11.16, 0.94], "O61": [7.63, 8.71, 10.56], "O62": [7.03, 0.81, 5.27], "O63": [10.34, 6.71, 7.13], "O64": [10.8, 2.86, 3.47], "O65": [5.33, 1.24, 7.14], "O66": [3.54, 1.84, 4.09], "O67": [5.32, 2.93, 9.14], "O68": [4.46, 9.29, 3.81], "O69": [5.12, 8.33, 6.26], "O70": [9.31, 9.15, 8.58], "O71": [6.15, 7.63, 8.66], "O72": [2.7, 3.19, 10.94], "Si73": [8.33, 0.85, 11.11], "Si74": [0.28, 6.41, 10.38], "Si75": [0.06, 3.68, 2.53], "Si76": [5.88, 2.74, 10.65], "Si77": [4.47, 9.85, 2.3], "Si78": [10.8, 6.07, 4.03], "Si79": [5.82, 8.86, 7.63], "Si80": [11.47, 8.79, 0.22], "Si81": [6.67, 1.8, 6.49], "Si82": [3.46, 10.57, 8.91], "Si83": [10.33, 3.1, 11.4], "Si84": [8.88, 9.63, 10.06], "Si85": [6.84, 7.34, 10.1], "Si86": [11.11, 3.1, 8.43], "Si87": [3.4, 1.83, 0.23], "Si88": [8.82, 9.66, 7.13], "Si89": [2.02, 8.8, 7.04], "Si90": [7.33, 9.98, 1.93], "Si91": [4.92, 5.55, 3.63], "Si92": [2.36, 10.31, 0.25], "Si93": [4.12, 8.26, 4.99], "Si94": [10.93, 7.91, 6.2], "Si95": [4.49, 1.52, 2.82], "Si96": [7.23, 0.81, 3.68], "Si97": [7.3, 4.45, 5.26], "Si98": [9.41, 2.56, 4.17], "Si99": [9.04, 5.75, 11.09], "Si100": [2.69, 3.24, 3.97], "Si101": [2.24, 6.15, 8.3], "Si102": [2.64, 4.81, 10.9], "Si103": [4.38, 2.0, 8.19], "Si104": [9.36, 7.51, 1.93], "Si105": [5.25, 5.38, 0.51], "Si106": [9.77, 5.28, 6.65], "Si107": [2.07, 3.68, 6.87], "P108": [9.37, 1.3, 7.03]}}, "gap_in_hse06_ev": 7.51, "gap_in_r2scan_ev": 6.36, "levels": [{"charges": "+1/0", "above_valence_edge_in_hse06_ev": 6.3, "below_conduction_edge_in_hse06_ev": 1.21, "above_valence_edge_in_r2scan_ev": 5.32}, {"charges": "0/−1", "above_valence_edge_in_hse06_ev": 4.85, "below_conduction_edge_in_hse06_ev": 2.66, "above_valence_edge_in_r2scan_ev": 4.04}, {"charges": "+1/−1", "above_valence_edge_in_hse06_ev": 5.58, "below_conduction_edge_in_hse06_ev": 1.94, "above_valence_edge_in_r2scan_ev": 4.68}], "vertical_levels": [{"from_charge": "0", "to_charge": "+1", "above_valence_edge_in_hse06_ev": 2.55, "below_conduction_edge_in_hse06_ev": 4.97}, {"from_charge": "0", "to_charge": "−1", "above_valence_edge_in_hse06_ev": 7.68, "below_conduction_edge_in_hse06_ev": -0.17, "notes_on_hse06": ["Here it lies within the conduction band."]}, {"from_charge": "−1", "to_charge": "0", "above_valence_edge_in_hse06_ev": 1.97, "below_conduction_edge_in_hse06_ev": 5.54}], "u_by_charge_in_hse06_ev": {"0": -1.45}, "states_in_hse06": [{"charge": "+1", "unpaired_electrons": 0, "lowest_of_the_charges_tried_at_fermi_levels": "below 5.58 eV", "formation_energy_in_r2scan_ev": -0.22, "correction_included_in_hse06_ev": 0.45, "bonds_of_the_added_P": "O at 1.50, O at 1.52, O at 1.53, O at 1.53 Å", "unpaired_electrons_tried_in_either_method": [0], "starts": {"HSE06": 1, "r²SCAN": 10}, "largest_force_ev_per_angstrom": 0.042, "relaxed_positions_of_atoms_that_moved_over_0.15_angstrom": {"O13": [8.03, 1.81, 7.44]}}, {"charge": "0", "unpaired_electrons": 1, "carriers": "on or beside the defect", "formation_energy_in_r2scan_ev": 5.1, "bonds_of_the_added_P": "O at 1.56, O at 1.58, O at 1.67, O at 1.68 Å", "atoms_with_most_spin": [{"atom": "P108", "spin": 0.45}, {"atom": "O13", "spin": 0.21, "from_the_added_atom_angstrom": 1.7, "bonds": "Si at 1.64, P at 1.68 Å"}, {"atom": "O29", "spin": 0.2, "from_the_added_atom_angstrom": 1.7, "bonds": "Si at 1.64, P at 1.67 Å"}], "unpaired_electrons_tried_in_either_method": [1], "starts": {"HSE06": 1, "r²SCAN": 15}, "largest_force_ev_per_angstrom": 0.036, "relaxed_positions_of_atoms_that_moved_over_0.15_angstrom": {"O5": [0.65, 3.07, 7.71], "O7": [6.51, 3.29, 6.24], "O11": [8.37, 3.6, 4.4], "O13": [7.7, 1.37, 7.73], "O21": [9.33, 11.29, 6.81], "O23": [4.27, 6.78, 4.32], "O29": [10.15, 1.91, 5.64], "O30": [3.23, 2.98, 7.57], "O31": [10.12, 1.72, 8.08], "O34": [2.05, 5.23, 6.97], "O48": [8.69, 1.27, 3.44], "O54": [0.63, 7.87, 11.05], "O59": [6.25, 5.16, 4.48], "O62": [6.86, 0.79, 5.29], "O65": [5.13, 1.27, 7.08], "O70": [9.38, 9.31, 8.56], "Si81": [6.58, 1.71, 6.58], "Si86": [10.93, 3.11, 8.38], "Si98": [9.49, 2.44, 4.23], "Si107": [1.93, 3.61, 6.9], "P108": [9.15, 1.42, 6.88]}}, {"charge": "−1", "unpaired_electrons": 0, "carriers": "on or beside the defect", "lowest_of_the_charges_tried_at_fermi_levels": "above 5.58 eV", "formation_energy_in_r2scan_ev": 9.14, "correction_included_in_hse06_ev": 0.38, "bonds_of_the_added_P": "O at 1.61, O at 1.61, O at 1.64 Å", "unpaired_electrons_tried_in_either_method": [0, 2], "starts": {"HSE06": 1, "r²SCAN": 30}, "largest_force_ev_per_angstrom": 0.016, "relaxed_positions_of_atoms_that_moved_over_0.15_angstrom": {"O1": [3.49, 2.24, 1.79], "O2": [4.86, 1.66, 11.43], "O3": [5.8, 9.61, 1.54], "O4": [7.07, 10.66, 3.52], "O5": [1.29, 3.37, 8.16], "O7": [6.74, 3.05, 6.7], "O11": [8.31, 3.55, 4.63], "O13": [8.74, 1.8, 7.22], "O14": [8.91, 6.54, 0.75], "O16": [5.91, 6.81, 11.52], "O17": [3.25, 5.59, 9.66], "O18": [7.34, 2.1, 10.95], "O19": [3.7, 5.32, 0.63], "O20": [8.24, 5.25, 6.57], "O21": [7.81, 11.09, 6.78], "O22": [2.44, 0.5, 0.08], "O23": [4.15, 6.55, 4.47], "O24": [1.38, 3.22, 3.08], "O26": [4.02, -0.19, 2.63], "O27": [10.52, 4.33, 7.69], "O28": [1.92, 3.38, 5.58], "O29": [10.3, 1.8, 5.34], "O30": [3.78, 2.78, 7.32], "O31": [11.13, 1.75, 7.71], "O34": [2.75, 5.24, 7.14], "O36": [11.54, 3.35, 0.95], "O37": [10.49, 6.1, 10.32], "O39": [5.86, 1.61, 2.83], "O42": [8.38, 11.27, 10.25], "O43": [2.51, 10.24, 7.62], "O44": [5.58, 5.51, 2.38], "O46": [3.77, 0.72, 8.86], "O47": [9.62, 9.16, 6.02], "O48": [8.54, 1.37, 3.33], "O49": [3.77, 4.19, 3.78], "O50": [10.83, 8.21, 1.53], "O51": [5.89, 4.16, 11.7], "O53": [0.86, 6.2, 8.83], "O56": [4.95, 9.75, 8.45], "O57": [7.26, 8.68, 7.26], "O58": [11.39, 7.51, 4.76], "O59": [6.14, 4.93, 4.9], "O60": [7.9, 11.24, 1.16], "O61": [7.58, 8.69, 10.41], "O62": [6.65, 1.18, 5.17], "O63": [10.28, 6.89, 7.08], "O64": [10.43, 3.11, 3.15], "O65": [5.96, 1.0, 7.73], "O66": [3.4, 1.74, 4.22], "O67": [5.35, 2.97, 9.36], "O68": [4.44, 8.88, 3.66], "O69": [5.01, 8.17, 6.31], "O70": [9.28, 9.58, 8.52], "O71": [5.82, 7.37, 8.9], "Si73": [8.35, 0.91, 11.31], "Si76": [5.89, 2.77, 10.87], "Si79": [5.74, 8.52, 7.72], "Si81": [7.19, 1.34, 6.71], "Si86": [11.43, 3.19, 8.37], "Si88": [8.5, 9.71, 7.09], "Si91": [4.95, 5.29, 3.88], "Si93": [4.07, 8.05, 5.0], "Si94": [10.86, 8.12, 6.19], "Si95": [4.26, 1.36, 2.9], "Si96": [7.04, 0.85, 3.68], "Si97": [7.31, 4.17, 5.74], "Si100": [2.6, 3.15, 4.14], "Si101": [2.43, 6.19, 8.39], "Si102": [2.73, 4.92, 11.05], "Si103": [4.76, 1.9, 8.28], "Si105": [5.31, 5.37, 0.78], "Si107": [2.46, 3.64, 7.07], "P108": [10.07, 1.01, 6.76]}}], "notes_on_the_results": {"warnings": ["HSE06 often shares a hole between two O in silica, as at five of our six sites of Al there, where spin resonance finds it on one."]}}